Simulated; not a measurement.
{"formula": "CdGaSbS", "space_group": "R3m", "property": "quasiparticle band gap", "method": {"name": "G₀W₀ from r²SCAN, without phonons or spin–orbit coupling, but for the values that name the coupling", "program": "dft", "known_error": "In our tests on 16 semiconductors with heavy atoms, none an oxide, G₀W₀ from r²SCAN missed the measured band gap by 0.2 eV on average without spin–orbit coupling, and by 0.13 with it."}, "notes": ["For the gap with spin–orbit coupling, each band edge is moved as the coupling moves it in r²SCAN.", "The DFT code gives the quasiparticle levels, and our own scripts extrapolate them in plane waves and k-points and interpolate them onto a denser mesh of k-points."], "structure": {"cell": {"a": 4.239, "c": 20.65}, "sites": [["Cd", "3a", 0, 0, 0], ["Ga", "3a", 0, 0, 0.489], ["Sb", "3a", 0, 0, 0.8655], ["S", "3a", 0, 0, 0.3762]], "relaxed_in": "r²SCAN+rVV10", "starting_structure": "a calculated one, made by putting other elements into a structure from the Materials Project or the Crystallography Open Database and relaxing it with the learned potential PET-OMat"}, "values": {"band_gap_eV": 1.03, "gap_type": "direct", "valence_top_at": "Γ", "conduction_bottom_at": "Γ", "least_direct_gap_eV": 1.03, "numerical_error_eV": 0.06, "quasiparticle_weight_at_valence_top": 0.77, "quasiparticle_weight_at_conduction_bottom": 0.79, "gap_between_the_same_states_in_r²SCAN_eV": 0.56, "gap_between_the_same_states_with_bare_exchange_eV": 5.3, "band_gap_with_spin_orbit_eV": 0.82, "least_direct_gap_with_spin_orbit_eV": 0.82}, "ground_state": {"method": "r²SCAN+rVV10", "program": "dft", "energy_above_hull_meV_per_atom": 14, "band_gap_eV": 0.52, "band_gap_with_spin_orbit_eV": 0.32, "magnetic_order": "none"}, "notes_on_the_results": {"notes": ["G₀W₀ starts from r²SCAN without rVV10, whose gap on this structure is 0.56 eV.", "On 256 k-points, with the screening and the empty bands cut off at 100 eV, G₀W₀'s gap is an unconverged 0.97 eV. Extrapolating the mesh, from 108 and 256 points, changes that by +0.04 eV. Extrapolating the basis, by runs with harder PAW files and cutoffs of up to 400 eV on a coarser mesh, and by a remainder that is fitted to higher cutoffs in small cells, changes it by +0.02 eV. The numerical error is about ±0.06 eV, mostly from the basis."]}, "run_times": {"this_property": ["G₀W₀@r²SCAN quasiparticle energies with their ground state, 6 runs (4 atoms): from 5 s (4 k-points, 270 bands, 100 eV screening cutoff) to 38 s (4 k-points, 1,979 bands, 400 eV screening cutoff) on 4 vCPUs (AMD EPYC), summing to 1.7 min.", "G₀W₀@r²SCAN quasiparticle energies with their ground state (4 atoms, 256 k-points, 270 bands, 100 eV screening cutoff): 35 s on 16 vCPUs (AMD EPYC).", "r²SCAN+rVV10 single point with band energies, 2 runs (4 atoms, 242 k-points): 7 s (bands at 22 k-points) and 8 s (bands at 23 k-points) on 4 vCPUs (AMD EPYC).", "r²SCAN single point, 2 runs (4 atoms): 6 s (108 k-points) and 8 s (392 k-points) on 4 vCPUs (AMD EPYC).", "r²SCAN single point with band energies, 3 runs (4 atoms, 242 k-points): from 6 s (bands at 12 k-points) to 13 s (bands at 150 k-points) on 4 vCPUs (AMD EPYC), summing to 27 s.", "r²SCAN+SOC single point with band energies (4 atoms, 196 k-points, with a search for the band edges over many further k-points): 10 s on 16 vCPUs (AMD EPYC).", "Together these used 23 vCPU-minutes."]}}